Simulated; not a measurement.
{"step": "TiBr4* + AlH3* → AlH3Br* + TiBr3*", "face": "γ-TiAl(110)", "about": "Part of a network of reactions for the thermal atomic layer deposition of TiAl on itself. The slab was cut from the crystal at rev-vdW-DF2's lattice (a = 2.808, c = 4.064 Å), and is 8.4 Å thick, with its lowest 57% of atoms held and Al outermost. Its indices are those of the usual four-atom cell, whose a is √2 times that one. In rev-vdW-DF2 it had the lowest surface energy, by only 1 to 3%, of 8 endings of 5 low-index faces that aren't polar, each in its smallest cell, at chemical potentials midway between those of the film's equilibria with its two neighbouring solids. In rev-vdW-DF2's tests of this slab with Cl, CO and an adatom, a finer k-mesh than the energies' moved an energy of adsorption by up to 0.02 eV (1.3%), a wider cell (where the site was the same) by 0.02 eV (1.4%), and more held layers by 0.09 eV (6.0%), where the percentages are of those energies' mean size. The film is taken to be this form of the crystal, though it may grow in another, or be amorphous. The clean slab has no moment in rev-vdW-DF2, but r²SCAN+rVV10 has a magnetic state that is 5 meV an atom lower, which isn't used.", "method": "Plane-wave PAW DFT in our DFT code. rev-vdW-DF2 made the structures and vibrations, from starts that learned potentials proposed, and r²SCAN+rVV10, optB88-vdW and RPBE are single points on those structures. optB88-vdW is close kin to rev-vdW-DF2, so their agreement shows little, and RPBE has no dispersion, so it binds large fragments too weakly. A star marks what is adsorbed. Each fragment is alone in its cell on a clean face, where a film that grows is crowded and rough. Energies are electronic, with no zero-point energy unless they say so. The slab is Al48Ti36, with its lowest 48 atoms held, in a cell of 1.37 nm² by 25 Å, with a dipole correction. Its k-mesh is 2×2 shifted for structures and 3×3 for energies, which are extrapolated from a Gaussian smearing of 0.2 eV. Each energy had a search for lower electronic states. rev-vdW-DF2's also tested for a magnet, and the other methods have spin only where it found one. Wavenumbers are with the slab held still, so by the reduced mass the stretch of a bond to one of its atoms is too low, by up to about half where that atom is much the lighter. Reactants and products are each at their lowest found, and apart, from runs that aren't among those timed here. For a metal complex that any cycle doses, a whole silane, H2, O2, O3 and N2O, that is only among the forms in which it lands from the gas. Atoms count as bonded within 1.22 times the sum of their covalent radii plus 0.1 Å, and hollows of different stacking aren't told apart.", "search": "The learned potential PET-MAD began 36 scans and 80 guesses with the bonds half made, and refined the lowest, which it also tried at 24 other places. Another learned potential climbed from 32 copies of the lowest tops. DFT tried 3 of the lowest paths, and a lower one may exist. Moves between sites and conformers are taken to be faster than the step. One calculator jumped between all these structures, which is the likely cause of any warning on its trajectory's energy.", "known_errors": ["Against 15 barriers of small molecules on Ru, Rh, Ir and NiAl, derived from measurements (three are those of functionals that match molecular beams, one of them RPBE), the mean absolute error was 0.41 eV (46% of the mean size) in rev-vdW-DF2, 0.50 (55%) in r²SCAN+rVV10, 0.35 (39%) in optB88-vdW and 0.16 (18%) in RPBE. On average rev-vdW-DF2 put the 7 from the gas 0.56 eV (77%) too low, the 5 splittings on the surface 0.29 eV (31%) too low and the 3 recombinations 0.28 eV (22%) too high. In rev-vdW-DF2, 29 differences between them of over 0.2 eV (0.87 on average) were 58% off, and 86% had the right sign. So rev-vdW-DF2 missed our pass mark (0.2 eV and 25%, with differences under 50% off and 85% right in sign). RPBE met it. Trends between faces are barely tested. No measured case had a halogen, a precursor or a large ligand, or was on Mo or a silicide.", "In all 26 whole reactions that were checked against tabulated enthalpies (of metal halides, carbonyls and RuO₄), all four methods put the way from the gaseous precursor to the film too far uphill, by a mean 1.6 to 1.9 eV a molecule (47% to 57% of the mean size). Their spread doesn't show this error, and how it's shared among the steps is unknown.", "A random 162 steps were searched again on PET-MAD alone, about three times as hard and from another seed. In rev-vdW-DF2 its top was over 0.1 eV lower (about 14% of a typical barrier) in 24, and that much higher in 11. Only 10 of the lower ones were converged saddles that lead to the products, and those were at most 0.5 eV lower.", "As a test of the program alone, VASP made r²SCAN+rVV10 single points on the same structures for 1099 steps of smaller fragments without spin. Its barriers differed from our DFT code's by a mean 0.004 eV (0.6% of their mean size), and by at most 0.03."], "outcome": "The top is a saddle that was converged on DFT's forces, with a negative curvature along its mode. DFT relaxations from its two sides gave the structures before and after it. Those could stop at 0.05 eV/Å, so either may be a shelf and no true minimum.", "top_above_the_reactants_eV": {"r²SCAN+rVV10": 1.14, "optB88-vdW": 0.93, "RPBE": 0.92}, "reaction_energy_eV": {"rev-vdW-DF2": -0.27, "r²SCAN+rVV10": -0.29, "optB88-vdW": -0.29, "RPBE": -0.49, "range": "0.22 eV, 66% of their mean size (0.02 eV without RPBE)", "signs": "agree"}, "rates": {"about": "By transition-state theory, at kT/h over the highest in free energy of the top and the two sides, with no tunnelling, diffusion or count of equivalent paths. Where two fragments meet, a constant is per site, and is to be multiplied by both coverages. The adsorbate's atoms vibrate harmonically on a rigid slab, with imaginary modes and those under 50 cm⁻¹ raised to that, which understates the entropy of what is loosely bound.", "°C": [200, 300, 400], "forward": {"rev-vdW-DF2_zero_point_change_to_the_top_eV": 0.02, "rev-vdW-DF2_prefactor_over_the_top_at_300_°C_per_s": "1.5e+13", "log10_rate_constant_per_s": {"rev-vdW-DF2": [1.9, 3.9, 5.3], "r²SCAN+rVV10": [0.8, 3.0, 4.5], "optB88-vdW": [2.9, 4.7, 6.0], "RPBE": [3.1, 4.8, 6.1], "range": [2.3, 1.8, 1.6], "range_without_RPBE": [2.1, 1.7, 1.5]}}, "backward": {"rev-vdW-DF2_zero_point_change_to_the_top_eV": -0.01, "rev-vdW-DF2_prefactor_over_the_top_at_300_°C_per_s": "4.3e+12", "log10_rate_constant_per_s": {"rev-vdW-DF2": [-1.1, 1.3, 3.0], "r²SCAN+rVV10": [-2.5, 0.2, 2.1], "optB88-vdW": [-0.3, 2.0, 3.6], "RPBE": [-2.3, 0.4, 2.2], "range": [2.2, 1.8, 1.5], "range_without_RPBE": [2.2, 1.8, 1.5]}}}, "in_rev-vdW-DF2": {"apart": {"TiBr4*": "Ti to 4 Al and 1 Ti; Br to 1 Al (×4)", "AlH3*": "Al to 2 Al and 2 Ti; H to 1 Al; H to 1 Al and 1 Ti", "AlH3Br*": "Al to 4 Al and 1 Ti; H to 2 Ti; H to 1 Al (×2)", "TiBr3*": "Ti to 4 Al and 1 Ti; Br to 1 Al (×3)"}, "along_the_path": {"before": {"eV_against_the_top_on_the_structures_mesh": -0.81, "parting_Ti1–Br3_Å": 2.55, "forming_Br3–Al6_Å": 3.48, "bonded": "Ti to 4 Al and 1 Ti; Br to 1 Al (×4); Al to 3 Al and 1 Ti; H to 1 Al (×2)"}, "top": {"eV_against_the_top_on_the_structures_mesh": 0.0, "parting_Ti1–Br3_Å": 3.62, "forming_Br3–Al6_Å": 2.56, "bonded": "Ti to 4 Al and 1 Ti; Br to 1 Al (×4); Al to 2 Al; H to 1 Al (×2)"}, "after": {"eV_against_the_top_on_the_structures_mesh": -0.35, "parting_Ti1–Br3_Å": 4.7, "forming_Br3–Al6_Å": 2.35, "bonded": "Ti to 4 Al and 1 Ti; Br to 1 Al (×3); Al to 1 Al; H to 1 Al (×2)"}}, "at_the_top": {"bonds_to_the_slab_Å": {"Ti1–Ti(s)": [2.69], "Ti1–Al(s)": [2.85, 2.94, 2.94, 3.06], "Br2–Al(s)": [2.69], "Br3–Al(s)": [2.59], "Br4–Al(s)": [2.53], "Br5–Al(s)": [2.55], "Al6–Al(s)": [2.78, 2.82], "H7–Al(s)": [1.72], "H8–Al(s)": [1.81]}, "own_bonds_Å": {"Ti1–Br2": 2.49, "Ti1–Br4": 2.58, "Ti1–Br5": 2.55, "Br3–Al6": 2.56, "Al6–H7": 1.74, "Al6–H8": 1.7, "Al6–H9": 1.59}, "bader_charge_e": -2.08, "bader_charges_e": {"Ti1": 1.1, "Br2": -0.65, "Br3": -0.8, "Br4": -0.69, "Br5": -0.69, "Al6": 2.07, "H7": -0.9, "H8": -0.85, "H9": -0.67}, "work_function_eV": {"clean": 4.29, "with_it": 4.82}, "d_band_centre_of_the_bonded_atoms_when_clean_eV": 1.13, "largest_move_of_a_slab_atom_Å": 0.17, "wavenumbers_cm-1": "89i 30 40 51 61 72 85 88 92 109 111 116 128 147 193 213 227 275 338 466 575 611 1085 1134 1431 1491 1860", "structure_Å": "Ti1 0.00 0.00 1.54; Br2 1.15 1.94 2.59; Br3 -2.71 2.18 2.54; Br4 1.72 -1.62 2.57; Br5 -1.86 -1.37 2.62; Al6 -5.11 3.02 2.29; H7 -6.25 4.25 1.81; H8 -6.03 1.64 1.95; H9 -5.13 3.42 3.83; Ti(s) -0.09 0.11 -1.15; Al(s) 2.10 -1.28 0.09; Al(s) -2.21 -1.28 0.10; Al(s) 2.06 1.53 0.09; Al(s) -2.22 1.53 0.08; Al(s) -6.14 1.51 0.14; Al(s) -6.19 4.36 0.10"}}, "doubts": ["Some of these results are doubtful; see the notes after them."], "notes_on_the_results": {"doubts": ["AlH3Br* is 0.11 eV higher in rev-vdW-DF2 in the lowest pose found with no bond past the usual limit.", "TiBr3* has a moment, but r²SCAN+rVV10 would make the whole slab a magnet. So that method ran without spin, and its energy includes rev-vdW-DF2's change with spin, of -0.00 eV.", "TiBr3* has a moment in RPBE that differs from rev-vdW-DF2's by over 2 μB, so that energy may include the slab's own magnetism."]}, "run_times": ["a search for a fragment's poses with the learned potential PET-MAD (89 atoms): 1,091 s on 16 vCPUs (AMD EPYC).", "a search for a step's saddles with the learned potential PET-MAD (93 atoms): 2,871 s on 16 vCPUs (AMD EPYC).", "rev-vdW-DF2 search for a saddle and its ends in our DFT code, with the learned potential PET-MAD choosing the steps, 2 runs (93 atoms): 1,082 to 1,083 s each on 16 vCPUs (AMD EPYC, Intel Xeon).", "rev-vdW-DF2 relaxation of a slab in our DFT code (84 atoms): 24 s on 16 vCPUs (AMD EPYC).", "rev-vdW-DF2 single point on a slab in our DFT code, with a search for lower electronic states, 3 runs (84 to 93 atoms): 22 to 383 s each on 16 vCPUs (AMD EPYC).", "r²SCAN+rVV10 single point on a slab in our DFT code, with a search for lower electronic states, 2 runs (84 to 93 atoms): 85 to 168 s each on 16 vCPUs (AMD EPYC).", "optB88-vdW single point on a slab in our DFT code, with a search for lower electronic states, 2 runs (84 to 93 atoms): 35 to 96 s each on 16 vCPUs (AMD EPYC, Intel Xeon).", "RPBE single point on a slab in our DFT code, with a search for lower electronic states, 2 runs (84 to 93 atoms): 26 to 41 s each on 16 vCPUs (AMD EPYC).", "searches for saddles and their ends with a learned potential, and not DFT (93 atoms): 22 s on one shared H100.", "rev-vdW-DF2 force constants of an adsorbate by finite differences in our DFT code, 2 runs (93 atoms): 362 to 798 s each on 16 vCPUs (AMD EPYC, Intel Xeon)."]}